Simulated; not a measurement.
{"material": "amorphous SiO₂/largely crystalline HfO₂ with an oxide layer of 75% Ga and 25% Ge", "family": "dipole layers between amorphous silica and largely crystalline hafnia", "design": {"dopant": "Ge", "codopant": "Ga", "share": 75}, "added_cations_1e14_per_cm2": {"Ga": 5.44, "Ge": 1.81}, "method": "Learned potentials made this structure. NEP89 quenched the two films, and PET-MAD relaxed them, and then, with every mass set to 25 u, melted the middle of the stack at 5000 K, held it at 3200 K for 4.5 ps, cooled it to 1400 K in 9 ps and then to 100 K, and relaxed it. r²SCAN at 500 eV (PAW, Γ point, dipole correction) then relaxed it for up to 12 steps, towards 0.12 eV/Å. Atoms tagged 0 stayed where the potentials put them, and those tagged 2 moved as one body. The undoped stacks' and crystalline oxides' values were calculated beforehand in the DFT code, with the same PAW files. A threshold shift is the vacuum step of a blank, which is the same stack with a layer of HfO₂, less this stack's.", "check_against_measurements": "This method missed its check: for six elements, differences between mean shifts were 0.32 V off, where 0.25 was allowed and predicting no change gives 0.44. That supports a large change's direction, and not its size. The other quantities are unchecked. No measured shift was compared for Ga. No measured shift was compared for Ge.", "limits": "There is no silicon channel, gate metal or fixed charge, and the layer was put at the interface by hand. The potentials have no explicit long-range electrostatics. PET-MAD's energies favour large dipoles more than r²SCAN's do, so it probably exaggerates differences between layers. The slab's free faces can set its gap. The melt's height is fixed by an assumed volume for each oxide, which the added thickness mostly repeats.", "note": "This is one small glass. Its step scatters from glass to glass by 0.6 to 1.2 V, depending on the layer, so only the mean of many is a prediction. A state's shares are as the DFT code divides it among the atoms, and another division would give other shares.", "zero_of_the_shifts": "The blank only adds HfO₂ to HfO₂, which should shift nothing, yet its vacuum step lies 0.26 ± 0.05 V from that of the stack with no layer, for an unknown cause. So the zero of these shifts is unsure by about that much, and those from the blank were mostly more negative than the measured ones.", "threshold_shift_of_all_cells_V": {"mean": 0.175, "standard_error": 0.072, "cells": 128, "mean_from_the_stack_with_no_layer": 0.44}, "r2SCAN": {"vacuum_step_hafnia_less_silica_eV": -3.2, "slab_gap_eV": 3.078, "highest_filled_state_shares": {"O": 0.95, "Si": 0.04, "Hf": 0.0, "Ge": 0.0, "Ga": 0.01}, "lowest_empty_state_shares": {"O": 0.46, "Si": 0.0, "Hf": 0.49, "Ge": 0.01, "Ga": 0.05}, "threshold_shift_V": 2.202, "largest_force_left_eV_per_angstrom": 0.09, "dopants": {"Ga": {"effective_coordination_number": 4.02, "oxygen_bond_angstrom": 1.853, "share_of_its_oxygens_on_Si": 0.44, "share_of_its_oxygens_on_Hf": 0.39}, "Ge": {"effective_coordination_number": 3.95, "oxygen_bond_angstrom": 1.75, "share_of_its_oxygens_on_Si": 0.14, "share_of_its_oxygens_on_Hf": 0.71}}, "Si_O_Si_bridges": 43, "oxygens_on_one_Si": 10, "O_O_bonds": 0}, "structure_from_the_learned_potentials": {"cell_angstrom": [10.5, 10.5, 29.0], "elements": "O O Si Si Si Si O Si O O O Si O O O O O O O O Si Si Si Si O O O O O O O Si O O O O O O Si O Si O O O Si Si Si Si O O Si Si Si O O O Si O O O O O O Si Si Si O O O O O O Hf O O O Hf O Hf O O Hf Hf O Hf O O O O Hf O Hf Hf O O O O O O O O O O O O O O O O Hf O O Hf Hf O Hf O O O O Hf Hf Hf O Hf Hf Hf Hf O O O O O O Hf O O O O Hf Hf O O Hf Ge O Ge O O Ga Ga Ga O O O O O Ga O O O O Ga Ga O", "tags": "010000111110011101010010010000100010011011011011111011111011000100110000112111222221222122211122112221212111111212222112121212211211222112112121111111111111111111111", "positions_angstrom": [[1.488, 1.186, 7.043], [3.488, 1.424, 9.874], [5.208, 3.607, 6.387], [2.001, 6.512, 8.608], [0.108, 1.765, 7.737], [2.524, 10.424, 6.817], [0.176, 3.775, 11.315], [6.668, 1.693, 11.676], [4.09, 4.852, 13.26], [3.723, 0.912, 12.687], [5.24, 2.466, 11.396], [10.142, 4.735, 8.037], [2.964, 9.984, 8.336], [0.982, 9.031, 11.402], [4.599, 9.652, 10.36], [7.783, 2.816, 11.947], [0.076, 7.246, 5.243], [4.571, 0.589, 15.051], [6.92, 10.474, 6.256], [1.874, 7.03, 12.729], [5.449, 0.636, 6.589], [6.545, 5.991, 6.529], [4.786, 5.506, 11.872], [3.738, 6.014, 6.252], [5.057, 3.62, 8.003], [6.875, 4.057, 9.926], [7.717, 6.801, 5.773], [5.443, 2.107, 5.91], [2.614, 6.814, 5.419], [1.752, 9.341, 5.885], [2.345, 7.182, 10.025], [5.653, 4.68, 9.067], [9.348, 0.839, 7.228], [1.266, 7.563, 7.612], [7.144, 8.554, 10.854], [9.539, 5.99, 7.217], [3.376, 6.123, 7.837], [3.167, 8.678, 15.323], [9.894, 5.079, 10.818], [9.103, 8.836, 6.358], [5.039, 0.278, 13.485], [0.472, 1.958, 9.344], [10.342, 3.314, 7.257], [0.466, 1.109, 11.779], [7.383, 4.308, 11.444], [9.23, 7.217, 6.173], [3.708, 1.923, 11.385], [10.306, 10.13, 11.648], [4.567, 5.042, 10.271], [9.277, 4.654, 9.374], [0.885, 2.399, 10.887], [4.172, 0.146, 9.214], [4.611, 4.904, 14.809], [8.625, 5.265, 11.759], [0.085, 6.524, 10.883], [4.76, 3.467, 15.564], [1.339, 7.461, 11.266], [7.96, 9.428, 8.453], [2.381, 2.827, 11.45], [7.067, 0.679, 10.495], [6.523, 4.466, 5.961], [3.907, 4.44, 5.824], [3.986, 0.092, 6.07], [7.807, 9.761, 10.05], [1.427, 7.761, 5.995], [8.323, 10.082, 7.026], [8.417, 7.118, 15.382], [4.544, 7.056, 11.871], [5.176, 6.732, 6.062], [1.083, 5.178, 8.648], [6.45, 5.825, 8.179], [5.37, 0.556, 8.209], [7.499, 1.874, 19.65], [6.113, 5.57, 15.094], [7.484, 4.255, 21.934], [9.466, 9.544, 16.01], [5.796, 9.676, 18.433], [9.208, 8.234, 19.958], [7.485, 8.036, 23.313], [0.489, 6.79, 21.732], [3.984, 4.261, 21.944], [5.735, 5.372, 22.218], [3.983, 8.039, 23.319], [2.226, 5.681, 20.156], [5.735, 0.128, 22.226], [0.484, 4.26, 21.944], [9.234, 1.49, 23.706], [5.643, 2.906, 19.91], [2.233, 1.495, 23.713], [3.984, 2.791, 23.337], [5.735, 1.492, 23.704], [0.396, 6.997, 19.529], [7.468, 7.109, 19.566], [3.894, 3.162, 18.041], [2.235, 9.188, 23.75], [2.234, 3.94, 23.757], [7.409, 3.391, 18.231], [2.155, 7.781, 18.769], [9.231, 3.936, 23.755], [0.487, 9.514, 21.934], [3.977, 1.542, 21.75], [5.718, 8.215, 19.941], [2.233, 6.745, 23.697], [3.859, 5.697, 18.175], [7.483, 1.538, 21.748], [9.27, 0.377, 20.103], [0.965, 7.333, 15.581], [5.717, 5.658, 20.038], [6.968, 5.923, 17.791], [5.64, 4.352, 18.493], [7.493, 0.494, 18.183], [3.972, 6.79, 21.733], [9.127, 9.688, 18.388], [0.486, 8.038, 23.318], [5.736, 9.183, 23.745], [2.234, 0.133, 22.231], [7.484, 9.51, 21.927], [9.107, 5.64, 19.808], [10.058, 7.844, 17.795], [3.983, 9.515, 21.934], [2.96, 7.324, 16.752], [0.484, 2.79, 23.338], [3.946, 1.65, 19.636], [9.236, 6.74, 23.685], [0.563, 1.598, 19.667], [9.234, 5.371, 22.217], [2.234, 5.378, 22.222], [3.987, 7.121, 19.635], [4.435, 8.256, 17.775], [5.738, 3.937, 23.756], [2.206, 2.926, 19.952], [2.291, 0.418, 20.069], [5.733, 6.743, 23.684], [0.486, 1.542, 21.751], [7.484, 2.788, 23.334], [0.612, 5.497, 18.14], [0.235, 0.459, 17.988], [9.233, 9.181, 23.743], [0.648, 3.045, 17.865], [9.367, 4.262, 18.234], [9.236, 0.127, 22.227], [1.281, 9.945, 14.205], [7.483, 6.784, 21.73], [2.246, 4.356, 18.606], [9.847, 7.83, 16.057], [8.837, 4.634, 16.349], [7.54, 5.758, 16.052], [5.666, 0.368, 20.103], [5.139, 9.233, 13.222], [9.946, 0.077, 14.494], [0.606, 1.666, 16.592], [1.799, 8.145, 14.073], [3.525, 5.858, 15.595], [6.431, 0.998, 13.129], [9.356, 2.841, 19.718], [9.37, 10.029, 10.367], [9.406, 9.851, 12.97], [2.788, 10.494, 15.065], [6.276, 5.07, 12.281], [10.036, 1.708, 15.203], [4.576, 0.75, 17.819], [7.433, 8.514, 18.064], [5.451, 8.552, 11.522], [4.181, 1.975, 16.411], [2.386, 1.426, 16.15]]}, "structure_after_r2SCAN": {"cell_angstrom": [10.5, 10.5, 29.0], "elements": "O O Si Si Si Si O Si O O O Si O O O O O O O O Si Si Si Si O O O O O O O Si O O O O O O Si O Si O O O Si Si Si Si O O Si Si Si O O O Si O O O O O O Si Si Si O O O O O O Hf O O O Hf O Hf O O Hf Hf O Hf O O O O Hf O Hf Hf O O O O O O O O O O O O O O O O Hf O O Hf Hf O Hf O O O O Hf Hf Hf O Hf Hf Hf Hf O O O O O O Hf O O O O Hf Hf O O Hf Ge O Ge O O Ga Ga Ga O O O O O Ga O O O O Ga Ga O", "tags": "010000111110011101010010010000100010011011011011111011111011000100110000112111222221222122211122112221212111111212222112121212211211222112112121111111111111111111111", "positions_angstrom": [[1.488, 1.186, 7.043], [3.468, 1.42, 9.868], [5.208, 3.607, 6.387], [2.001, 6.512, 8.608], [0.108, 1.765, 7.737], [2.524, 10.424, 6.817], [0.175, 3.802, 11.315], [6.648, 1.651, 11.714], [3.938, 4.771, 13.157], [3.662, 0.835, 12.684], [5.209, 2.397, 11.424], [10.142, 4.735, 8.037], [2.964, 9.984, 8.336], [0.955, 9.009, 11.489], [4.605, 9.682, 10.394], [7.743, 2.791, 11.991], [0.076, 7.246, 5.243], [4.421, 0.581, 15.034], [6.92, 10.474, 6.256], [1.766, 6.957, 12.72], [5.449, 0.636, 6.589], [6.545, 5.991, 6.529], [4.74, 5.475, 11.847], [3.738, 6.014, 6.252], [5.057, 3.62, 8.003], [6.851, 4.041, 9.952], [7.717, 6.801, 5.773], [5.443, 2.107, 5.91], [2.614, 6.814, 5.419], [1.752, 9.341, 5.885], [2.31, 7.174, 10.04], [5.653, 4.68, 9.067], [9.348, 0.839, 7.228], [1.266, 7.563, 7.612], [7.131, 8.52, 10.846], [9.539, 5.99, 7.217], [3.376, 6.123, 7.837], [2.919, 8.692, 15.209], [9.845, 5.075, 10.802], [9.103, 8.836, 6.358], [4.993, 0.234, 13.498], [0.463, 1.959, 9.351], [10.342, 3.314, 7.257], [0.377, 1.112, 11.778], [7.34, 4.275, 11.474], [9.23, 7.217, 6.173], [3.671, 1.876, 11.386], [10.259, 10.12, 11.615], [4.545, 5.022, 10.258], [9.256, 4.63, 9.362], [0.844, 2.4, 10.891], [4.172, 0.146, 9.214], [4.342, 4.928, 14.723], [8.582, 5.238, 11.761], [-0.007, 6.547, 10.835], [4.565, 3.56, 15.633], [1.273, 7.429, 11.25], [7.96, 9.428, 8.453], [2.339, 2.765, 11.492], [7.107, 0.641, 10.556], [6.523, 4.466, 5.961], [3.907, 4.44, 5.824], [3.986, 0.092, 6.07], [7.814, 9.723, 10.045], [1.427, 7.761, 5.995], [8.323, 10.082, 7.026], [8.127, 7.092, 15.221], [4.532, 7.032, 11.887], [5.176, 6.732, 6.062], [1.083, 5.178, 8.648], [6.45, 5.825, 8.179], [5.37, 0.556, 8.209], [7.1, 1.846, 19.501], [5.777, 5.694, 14.989], [7.081, 4.22, 21.793], [9.133, 9.537, 15.888], [5.413, 9.637, 18.302], [8.831, 8.209, 19.814], [7.082, 8.001, 23.172], [0.086, 6.755, 21.59], [3.581, 4.226, 21.802], [5.332, 5.337, 22.076], [3.58, 8.004, 23.177], [1.839, 5.647, 20.021], [5.332, 0.093, 22.084], [0.082, 4.225, 21.802], [8.831, 1.456, 23.564], [5.24, 2.881, 19.753], [1.83, 1.46, 23.572], [3.581, 2.756, 23.196], [5.332, 1.458, 23.562], [0.009, 6.964, 19.376], [7.088, 7.084, 19.424], [3.483, 3.122, 17.928], [1.832, 9.153, 23.608], [1.831, 3.905, 23.615], [7.023, 3.363, 18.105], [1.764, 7.736, 18.624], [8.828, 3.901, 23.614], [0.084, 9.479, 21.792], [3.574, 1.507, 21.609], [5.341, 8.183, 19.819], [1.83, 6.71, 23.555], [3.462, 5.662, 18.02], [7.08, 1.503, 21.607], [8.888, 0.338, 19.956], [0.667, 7.371, 15.456], [5.316, 5.617, 19.882], [6.611, 5.91, 17.655], [5.248, 4.319, 18.311], [7.113, 0.474, 18.044], [3.569, 6.755, 21.591], [8.749, 9.664, 18.223], [0.083, 8.003, 23.176], [5.334, 9.148, 23.604], [1.832, 0.098, 22.089], [7.082, 9.475, 21.785], [8.715, 5.602, 19.674], [9.656, 7.788, 17.651], [3.58, 9.48, 21.792], [2.612, 7.308, 16.589], [0.081, 2.756, 23.196], [3.55, 1.622, 19.503], [8.833, 6.706, 23.544], [0.173, 1.561, 19.52], [8.831, 5.336, 22.076], [1.831, 5.343, 22.08], [3.61, 7.081, 19.482], [4.053, 8.228, 17.677], [5.334, 3.902, 23.614], [1.808, 2.897, 19.833], [1.895, 0.381, 19.941], [5.33, 6.708, 23.542], [0.083, 1.508, 21.609], [7.081, 2.754, 23.192], [0.216, 5.451, 18.011], [-0.096, 0.413, 17.848], [8.83, 9.146, 23.602], [0.281, 2.995, 17.736], [8.986, 4.218, 18.094], [8.833, 0.092, 22.085], [1.025, 9.966, 14.155], [7.08, 6.749, 21.588], [1.851, 4.322, 18.478], [9.532, 7.828, 15.906], [8.459, 4.596, 16.216], [7.218, 5.773, 15.92], [5.276, 0.334, 19.978], [5.147, 9.194, 13.255], [9.66, 0.094, 14.392], [0.351, 1.623, 16.452], [1.546, 8.183, 13.946], [3.187, 5.842, 15.436], [6.379, 0.984, 13.185], [8.966, 2.802, 19.577], [9.401, 9.956, 10.295], [9.247, 9.827, 12.855], [2.612, 10.524, 14.86], [6.208, 4.998, 12.32], [9.712, 1.711, 15.119], [4.2, 0.728, 17.718], [7.052, 8.492, 17.93], [5.44, 8.532, 11.529], [3.899, 1.987, 16.306], [2.124, 1.448, 15.947]]}, "run_times": ["melt and quench of 2 cells with the learned potential PET-MAD, 64 runs (165 atoms): 2,608 to 5,691 s each on 4 vCPUs (AMD EPYC, Intel Xeon).", "r²SCAN relaxation, 128 runs (165 atoms): 103 to 816 s each on 16 vCPUs (AMD EPYC, Intel Xeon).", "HSE06 single point, 4 runs (165 atoms): 396 to 759 s each on 16 vCPUs (AMD EPYC)."]}